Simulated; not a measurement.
{"formula": "SrAuTeO6", "space_group": "C2", "property": "refractive index and optical absorption", "method": {"name": "r²SCAN by independent particles, moved to HSE06's gap, without excitons, local fields, phonons or spin–orbit coupling", "program": "dft", "known_error": "We have no test on magnets, and in our tests on 54 other crystals with direct gaps over 1.2 eV, it missed the refractive index measured below the gap by 3% on average."}, "notes": ["The onsets share the error of HSE06's gap. We have no test on such magnets, and in our tests on 44 magnetic insulators of 3d metals HSE06 missed the measured gap by 0.7 eV on average.", "The remaining notes are on the crystal's structure and ground state.", "r²SCAN can choose the wrong magnetic order, or give one to a crystal that really has none."], "caution": "Some of these results are doubtful; see the notes after them.", "values": {"refractive_index_at_long_wavelengths": 2.19, "electronic_permittivity": 4.83, "refractive_index_at_589_nm": 3.02, "refractive_index_at_589_nm_by_polarisation": {"at 19° from c": 2.29, "at 14° from b": 2.47, "at 12° from a": 4.28}, "birefringence_at_long_wavelengths": 0.385, "birefringence_at_589_nm": 1.989, "abbe_number": null, "onset_of_direct_absorption_at_1_per_μm_eV": 2.09, "onset_above_band_gap_eV": 0.09, "onset_of_direct_absorption_at_10_per_μm_eV": 2.09, "direct_absorption_at_589_nm_per_μm": 15, "efficiency_of_an_ideal_solar_cell_0.5_μm_thick_by_direct_absorption_percent": 11.6}, "structure": {"cell": {"a": 5.429, "b": 9.096, "c": 5.359, "beta": 91.46}, "sites": [["Sr", "2a", 0, 0, 0], ["Au", "2b", 0, 0.6715, 0.5], ["Te", "2b", 0, 0.3366, 0.5], ["O", "4c", 0.129, 0.5008, 0.7012], ["O", "4c", 0.1546, 0.2026, 0.725], ["O", "4c", 0.1963, 0.8279, 0.6903]], "relaxed_in": "r²SCAN", "starting_structure": "a calculated one from the Alexandria database"}, "ground_state": {"method": "r²SCAN", "program": "dft", "energy_above_hull_meV_per_atom": 78, "magnetic_order": "antiferromagnetic"}, "notes_on_the_results": {"notes": ["Every transition is moved up by 1.09 eV, which makes the least direct gap 2.09 eV, as in HSE06. The band gap in HSE06 is 2.00 eV, and without phonons nothing is absorbed between the two.", "The transition across r²SCAN's least direct gap is weak: its Kane energy 2|p|²/m is 0.04 eV, as a mean over polarisations. No transition at that point up to 3.0 eV higher has a mean Kane energy of 1 eV. But absorption is strong just above that gap, so the transition across the least direct gap doesn't describe the edge.", "Up to 9 eV, the mean ε₂, smoothed by 0.1 eV, has 5 peaks, of which the lowest in energy and the most prominent are 2.1 at 2.1 eV, 3.8 at 3.2 eV, 4.3 at 3.7 eV and 4.3 at 6.3 eV.", "Light of 589 nm lies above the direct gap, so the index there is the real part of a complex one, which we haven't tested and which can change fast with the wavelength. The mean index rises by 0.0125 from 656 to 486 nm, for an Abbe number of 157.0, which doesn't count, since the crystal absorbs at or near those wavelengths.", "The mean indices, the absorption, its onsets and the efficiency are from n and k averaged over the three principal polarisations, whose permittivities are the eigenvalues of the complex tensor. The electronic permittivity is the mean of those eigenvalues in the static limit, and so needn't be the mean index squared. At 589 nm the three polarisations have indices of 2.30, 2.48 and 4.27, and coefficients 4πk/λ of 6.5, 3.1 and 35 per μm. Where the polarisations differ much, a real film or powder can be far from their mean, depending on its grains' size and orientation.", "Sunlight (AM1.5G) offers 14.6 mA/cm² above the band gap of 2.00 eV, of which a film 500 nm thick on a mirror, with no reflection at its front, absorbs 7.5 by direct transitions. With only the radiative loss of a perfect absorber with that gap, a film's efficiency would be 11.6%. That is as uncertain as the absorption near the edge.", "The shift exceeds the gap that it corrects, so the strength of the absorption near the edge is uncertain. Where that absorption is strong, the index is uncertain too, even at long wavelengths. In a magnet one shift for all transitions is crude, and those within an ion's own shell, which colour many such crystals, are missing. If p, d or f levels of Au and Te form a band edge, spin–orbit coupling mixes them, which can brighten a weak or forbidden transition, though not one that parity forbids.", "The remaining notes are on the crystal's structure and ground state.", "Without a U, the gap in r²SCAN of a compound with moments on an open d shell can be several times too narrow."]}, "run_times": {"this_property": ["HSE06 single point with band energies (18 atoms, 32 k-points, bands at 5 k-points, spin-polarised): 93 s on 16 vCPUs (AMD EPYC).", "r²SCAN single point with independent-particle optics, 2 runs (18 atoms, 144 k-points, spin-polarised): 51 s (1 k-point for the optics, 34 empty bands) and 47 min (66 empty bands, k·p interpolation between the k-points) on 16 vCPUs (AMD EPYC).", "Together these used 13 vCPU-hours."]}}